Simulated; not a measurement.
{"formula": "W2MoSe2S4", "space_group": "P-6m2", "property": "point defect", "of": {"defect": "Mo vacancy"}, "method": {"name": "HSE06 supercell at one k-point, with the atoms held where r²SCAN+rVV10 left them after a search in PBEsol, and corrected for its size", "program": "VASP 6.6.1, with our DFT code for the band gap and the permittivities, our DFT code for the search for higher spins, and pydefect 0.10.1 for the correction"}, "notes": ["Charges from +2 to −4 were calculated, in a supercell of 81 atoms whose images lie 9.6 Å apart. There, at one mean-value k-point, away from Γ, VASP relaxed 35 defect structures with PBEsol, and then, with r²SCAN+rVV10, the best at each charge that the defect held. A relaxation stops, often at its first step in the second functional, once it is predicted to gain under 4 meV more in the first or 8 meV in the second, and that gain is counted. One that runs out of steps may have up to 50 meV left. The size correction (after Kumagai and Oba) uses a static permittivity of 5.1 to 14.0 by axis.", "The remaining notes are on the crystal's structure and ground state.", "The gap in r²SCAN+rVV10 is typically 20 to 30% too narrow, by our tests."], "caution": "Some of these results are doubtful; see the notes after them.", "structure": {"cell": {"a": 3.21, "c": 19.655}, "sites": [["W", "2g", 0, 0, 0.327], ["Mo", "1c", "1/3", "2/3", 0], ["Se", "2g", 0, 0, 0.086], ["S", "2h", "1/3", "2/3", 0.2481], ["S", "2h", "1/3", "2/3", 0.4058]], "relaxed_in": "r²SCAN+rVV10", "starting_structure": "a calculated one from the Alexandria database"}, "values": {"host_band_gap_eV": 1.48, "stable_charges": null, "transition_levels": [{"charges": "0/-1", "above_valence_band_eV": 0.9, "below_conduction_band_eV": 0.57}, {"charges": "-1/-2", "above_valence_band_eV": null, "below_conduction_band_eV": null}]}, "ground_state": {"method": "r²SCAN+rVV10", "program": "our DFT code", "energy_above_hull_meV_per_atom": 20, "magnetic_order": "none"}, "notes_on_the_results": {"notes": ["VASP then ran HSE06 on three of the defect's structures and on the perfect cell, with the atoms held. Those are the states that were stable in r²SCAN or might become so, and the hybrid hasn't tested any other charge. The valence-band top is the perfect cell's highest level, moved by r²SCAN's step from its k-point to the true top, and the gap of 1.5 eV is HSE06's by our DFT code. These values leave out spin–orbit coupling, which narrows the ground state's gap by 0.05 eV.", "A carrier is widely spread in the hybrid. In so small a cell its exchange with itself and the size correction then make its level too deep, so that isn't settled.", "A hybrid can put a charge's structures and spins in another order than r²SCAN+rVV10 does, and tends to favour bonds between anions. So any other one that r²SCAN+rVV10 had relaxed was to be repeated too, if by r²SCAN+rVV10's differences of energy it would come within 0.2 eV of being stable in HSE06, within 0.5 eV at a charge that HSE06 hadn't yet run, or within 0.8 eV where it has more such bonds than r²SCAN+rVV10's choice. That added two runs, at a charge of 0 and −1. For the charge of −1, a state with one unpaired electron lies 0.03 eV below the first one that HSE06 ran, and takes its place. r²SCAN+rVV10 had put it about as low as its own choice. One further state at a charge of +1 was left out, since r²SCAN+rVV10 holds its carriers only loosely. It may be stable all the same.", "As the Fermi level rises through the gap, the defect's charge seems to go from 0 to −1, then −2. (0/−1) lies 0.90 eV above the valence-band top and 0.57 eV below the conduction-band bottom. (−1/−2) isn't settled, and came out 1.42 eV above the valence-band top and 0.06 eV below the conduction-band bottom. No positive state was found to be stable in the gap.", "Counting from the valence-band top, the study from r²SCAN+rVV10's energies, in the same gap, has (0/−1) at 0.81 eV.", "At a charge of −2, its 6 nearest Se (at first 2.51 Å away) move by up to 0.2 Å outwards and 0.3 Å inwards. At a charge of −1, with one unpaired electron and 80% of the atoms' spin on four Mo and four Se, its 6 nearest Se (at first 2.51 Å away) move by up to 0.3 Å inwards. At a charge of 0, its 6 nearest Se (at first 2.51 Å away) move by up to 0.1 Å outwards and 0.3 Å inwards.", "Where a closed shell's last filled and first empty orbitals lay close in energy and were at least partly localised, our DFT code relaxed it in r²SCAN+rVV10 both without spin and as a triplet. For the charge of 0, where they lay 0.38 eV apart, the triplet was then relaxed in VASP too, and there it lies 0.04 eV higher than the closed shell. So the spin at 0 is unsure in r²SCAN+rVV10. Our DFT code then ran HSE06 on both spins, each held at its own structure in r²SCAN+rVV10. In HSE06 the triplet at 0 is 0.06 eV higher than the closed shell. That is too near for HSE06 to settle the spin. At the closed shell's structure instead, the triplet lies 0.17 eV higher than the closed shell. No state with opposed spins and no net moment was sought.", "At a charge of −2 a carrier has a wide orbital, which in so small a cell gains up to 0.08 eV too much by exchange with itself, so it may be bound that much less.", "At a charge of −2 or above, the vacancy's holes can bond the anions around it in many ways. So further starting structures brought those anions together, or moved one towards the empty site. The most promising new structures, if any, were also relaxed in r²SCAN+rVV10, and count where it finds them clearly lower. A still lower one isn't ruled out. That near the conduction-band bottom, and at so high a charge, (−1/−2) may not lie in the gap at all, given the error of the correction for the cell's size. Not every starting structure settled in the search for a distortion that traps a hole at a charge of −2, so a lower state at a charge of −1 may have been missed."], "on_the_method": {"known_error": "This sort of defect wasn't checked systematically, but donors' levels deeper than 0.1 eV were 0.3 eV from measured ones on average, and anion vacancies' 0.5 eV."}}, "run_times": {"this_property": ["Our DFT code, r²SCAN single point, 2 runs (9 atoms): 16 s (98 k-points) and 18 s (288 k-points) on 4 vCPUs (AMD EPYC).", "Our DFT code, r²SCAN single point with band energies, 3 runs (9 atoms, 98 k-points): from 13 s (bands at 28 k-points) to 22 s (bands at 67 k-points) on 4 vCPUs (AMD EPYC), summing to 48 s.", "Our DFT code, HSE06 single point with band energies (9 atoms, 162 k-points, bands at 1 k-point): 62 s on 16 vCPUs (Intel Xeon).", "Our DFT code, r²SCAN single point with band energies (9 atoms, 162 k-points, bands at 4 k-points): 8 s on 4 vCPUs (Intel Xeon).", "Our DFT code, r²SCAN DFPT Γ-point phonons, permittivity and Born charges with their ground state (9 atoms, 200 k-points, further k-points of its own for the field's response): 52 s on 16 vCPUs (Intel Xeon).", "pydefect, finite-size charge corrections, 33 runs: 2 to 6 s each on 4 vCPUs, summing to 95 s.", "Our DFT code, r²SCAN+rVV10 relaxation of a supercell's atoms, to compare its spins, 2 runs (80 atoms, 1 k-point): 2.0 min (2 steps) and 18 min (spin-polarised, 4 steps) on 4 vCPUs (Intel Xeon).", "Our DFT code, HSE06 single point of a supercell, to compare its spins, 3 runs (80 atoms, 1 k-point): from 2.2 min to 12 min (spin-polarised) on 4 vCPUs (Intel Xeon), summing to 22 min.", "Its runs, timed or not, include those on the perfect crystal, and the semilocal search for the defect's structures."]}}